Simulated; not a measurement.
{"formula": "Ba2CeS4", "space_group": "Pbam", "property": "band gap", "method": {"name": "HSE06, without phonons or spin–orbit coupling, but for the values that name the coupling", "program": "dft", "known_error": "In our three tests on gaps that end in an empty f level, HSE06 without spin–orbit coupling lay 0 to 1.1 eV above the measured optical gap."}, "notes": ["The change that spin–orbit coupling makes to the gap is from HSE06 made self-consistent with it.", "Coordinates of k are in the reciprocal axes of the conventional cell.", "The remaining notes are on the crystal's structure and ground state.", "r²SCAN leaves the 4f electron of trivalent Ce at the Fermi level, which can make an insulator a metal. A partly filled 4f shell has several states in r²SCAN, and a calculation can end in one that is up to 0.1 eV per atom above the lowest."], "caution": "The crystal's structure or ground state is in some doubt; see the notes after the results.", "values": {"band_gap_eV": 2.33, "gap_type": "indirect", "valence_top_at": "Γ", "conduction_bottom_at": "zone-boundary point k = (0.5, 0.5, 0.5)", "least_direct_gap_eV": 2.38, "least_direct_gap_at": "zone-boundary point k = (0, 0, 0.5)", "band_gap_with_spin_orbit_eV": 2.25, "least_direct_gap_with_spin_orbit_eV": 2.32}, "structure": {"cell": {"a": 7.717, "b": 12.336, "c": 4.35}, "sites": [["Ba", "4g", 0.08, 0.3193, 0], ["Ce", "2b", 0, 0, 0.5], ["S", "4g", 0.2164, 0.0509, 0], ["S", "4h", 0.1343, 0.8016, 0.5]], "relaxed_in": "r²SCAN+rVV10", "starting_structure": "a calculated one from the Alexandria database"}, "ground_state": {"method": "r²SCAN+rVV10", "program": "dft", "energy_above_hull_meV_per_atom": 6, "band_gap_eV": 1.39, "magnetic_order": "none"}, "notes_on_the_results": {"notes": ["The remaining notes are on the crystal's structure and ground state.", "Its Ce comes out tetravalent, with no moment, which is doubtful in a compound without N, O, F or Cl: in our tests Ce was trivalent in all 30 such compounds that had a gap and a measured structure, though most of their formulas ask for that. So the real crystal, if it exists, may have moments on Ce, and then a narrower gap or none, whatever the method's usual error."]}, "run_times": {"this_property": ["HSE06 single point with band energies (14 atoms, 54 k-points, bands at 7 k-points): 2.3 min on 32 vCPUs (AMD EPYC).", "HSE06 single point with band energies (14 atoms, 18 k-points, bands at 7 k-points): 2.4 min on 16 vCPUs (AMD EPYC).", "r²SCAN+SOC single point with band energies (14 atoms, 16 k-points, with a search for the band edges over many further k-points): 13 s on 16 vCPUs (AMD EPYC).", "HSE06+SOC single point with band energies (14 atoms, 18 k-points, bands at 3 k-points): 9.4 min on 32 vCPUs (Intel Xeon).", "r²SCAN single point, 2 runs (14 atoms): 15 s (30 k-points) and 25 s (135 k-points) on 4 vCPUs (Intel Xeon).", "r²SCAN single point with band energies (14 atoms, 30 k-points, bands at 49 k-points): 7 s on 16 vCPUs (AMD EPYC).", "r²SCAN single point with band energies (14 atoms, 30 k-points, bands at 20 k-points): 18 s on 4 vCPUs (Intel Xeon).", "Together these used 7.0 vCPU-hours."]}}